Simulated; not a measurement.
{"formula": "Eu3S4", "space_group": "I-43d", "property": "the gap and the moments in HISS, a hybrid with two range separations", "method": {"name": "a middle-range hybrid, starting from the crystal as relaxed in r²SCAN", "program": "dft", "run_in": "HISS", "in_general": "HISS has exact exchange only at middle range (Lucero et al., 2012). Spin–orbit coupling and zero-point motion are left out. Allowing for those, in our tests it usually beat HSE06 in main-group semiconductors above 1.5 eV (tetrahedral ones mostly within 0.3), copper and silver halides, and wide-gap ionic crystals, though there it stays too narrow. Narrower gaps were too wide, and transition-metal oxides' by up to 3 eV. The DFT code gives the levels and the moments, and our own scripts find the band edges among them.", "caveats": ["The ground state's runs didn't search the filling of the open d or f shell, so a state of lower energy, perhaps with a gap, may have been missed.", "Those differ slightly, which adds to the error of any difference between the runs, and can by itself fail a check.", "The authors of HISS fitted its three parameters partly to the band gaps of a small set of solids, and this crystal may have been among them."]}, "notes": ["The DFT code calculated the crystal as relaxed in r²SCAN, with no atom moved and in its magnetic order, in HISS, which has exact exchange only at middle range, on PBE: at most 36%, where two electrons are 0.8 Å apart, and none where they meet or are far apart."], "structure": {"cell": {"a": 8.576}, "sites": [["Eu", "12a", 0.375, 0, 0.25], ["S", "16c", 0.0724, 0.0724, 0.0724]], "relaxed_in": "r²SCAN", "starting_structure": "a measured one from the Crystallography Open Database"}, "values": {"band_gap_by_HISS_in_eV": 0, "excess_of_the_least_direct_gap_over_the_band_gap_by_HISS_in_eV": null}, "notes_on_the_results": {"notes": ["Band gap (HISS): none. It is a half-metal in HISS: the minority spin has a gap of 4.02 eV, with the Fermi level about 1.5 eV above the gap's lower edge. That is from a start with the d or f orbitals filled another way, which ends 166 meV per atom below the usual start, with no atom moved.", "Band gap (r²SCAN): none, as the valence and conduction bands overlap, by at least 0.14 eV. The density of states at the Fermi level, averaged over about 0.1 eV, is 1.49 per eV per atom. Its spin polarisation is 100%, in favour of the majority spin. It is a half-metal: the minority spin has a gap of 3.32 eV, with the Fermi level 0.54 eV above the gap's lower edge. But r²SCAN puts europium's filled 4f states too high, which often closes a gap, and makes what is said of the two spins unreliable. The electrons here nearly fill whole bands, so the real crystal may well be a semiconductor.", "Moments in HISS: Eu 6.34 (6.47 before), S 0.08 (0.19 before) μB, with a net moment of 19.00 μB per formula unit. This run's coarser k-mesh can itself move a metal's moments by about 0.05 μB."]}, "run_times": {"this_calculation": ["HISS single point with band energies (14 atoms, 4×4×4 k-mesh, bands at 6 k-points, spin-polarised): 9.6 min on 16 vCPUs (Intel Xeon).", "HISS single point with band energies (14 atoms, 4×4×4 k-mesh, bands at 6 k-points, spin-polarised): 8.2 min on 32 vCPUs (AMD EPYC).", "PBEsol+U single point (14 atoms, 2×2×2 k-mesh, spin-polarised): 6 s on 4 vCPUs (AMD EPYC).", "PBEsol+U search for the lowest filling of the orbitals (14 atoms, 2×2×2 k-mesh, spin-polarised, light settings): 3.7 min on 4 vCPUs (AMD EPYC).", "PBEsol+U single point (14 atoms, 2×2×2 k-mesh, spin-polarised): 6 s on 4 vCPUs (AMD EPYC).", "Together these used 7.2 vCPU-hours."]}}